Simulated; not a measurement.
{"formula": "C8H8Ag2CoN6O11", "space_group": "P-1", "property": "band gap", "method": {"name": "HSE06, without phonons or spin–orbit coupling", "program": "dft", "known_error": "In our tests on 44 magnetic insulators of 3d metals, HSE06 missed the measured gap, mostly an edge of absorption, by 0.7 eV on average, and was usually too wide."}, "notes": ["Excitations within a partly filled d shell can absorb light far below this gap.", "Coordinates of k are in the reciprocal axes of the conventional cell.", "The remaining notes are on the crystal's structure and ground state.", "r²SCAN+rVV10 can choose the wrong magnetic order, or give one to a crystal that really has none."], "structure": {"cell": {"a": 6.119, "b": 8.637, "c": 14.129, "alpha": 75.15, "beta": 90.24, "gamma": 89.2}, "sites": [["Ag", "2i", 0.123, 0.0676, 0.3946], ["Ag", "2i", 0.2012, 0.4886, 0.7599], ["Co", "2i", 0.0353, 0.9447, 0.1439], ["C", "2i", 0.167, 0.2711, 0.0701], ["C", "2i", 0.1835, 0.2451, 0.1766], ["C", "2i", 0.2093, 0.3989, 0.9905], ["C", "2i", 0.2847, 0.5604, 0.9883], ["C", "2i", 0.3704, 0.4783, 0.3868], ["C", "2i", 0.3815, 0.1602, 0.5866], ["C", "2i", 0.4652, 0.7845, 0.4959], ["C", "2i", 0.4723, 0.6548, 0.5787], ["O", "2i", 0.0328, 0.755, 0.2655], ["O", "2i", 0.1359, 0.1057, 0.2257], ["O", "2i", 0.1883, 0.4755, 0.4352], ["O", "2i", 0.1997, 0.2367, 0.5802], ["O", "2i", 0.2389, 0.3583, 0.2123], ["O", "2i", 0.2889, 0.9852, 0.8297], ["O", "2i", 0.3124, 0.6615, 0.911], ["O", "2i", 0.3221, 0.5873, 0.0741], ["O", "2i", 0.3503, 0.8813, 0.1122], ["O", "2i", 0.4105, 0.5906, 0.3156], ["O", "2i", 0.4384, 0.0439, 0.6546], ["N", "2i", 0.0867, 0.2026, 0.9381], ["N", "2i", 0.0893, 0.153, 0.0348], ["N", "2i", 0.1596, 0.3511, 0.9095], ["N", "2i", 0.1696, 0.7866, 0.5795], ["N", "2i", 0.2749, 0.8617, 0.4991], ["N", "2i", 0.2856, 0.6614, 0.6282], ["H", "2i", 0.0446, 0.2355, 0.6745], ["H", "2i", 0.1767, 0.7028, 0.2856], ["H", "2i", 0.1826, 0.3763, 0.4949], ["H", "2i", 0.2878, 0.4869, 0.1369], ["H", "2i", 0.306, 0.8698, 0.859], ["H", "2i", 0.3318, 1.0053, 0.7585], ["H", "2i", 0.3761, 0.7748, 0.1032], ["H", "2i", 0.4868, 0.9242, 0.1313]], "relaxed_in": "r²SCAN+rVV10", "starting_structure": "a measured one from the Crystallography Open Database"}, "values": {"band_gap_eV": 3.45, "gap_type": "indirect", "valence_top_at": "zone-boundary point k = (0.5, 0.5, 0)", "conduction_bottom_at": "zone-boundary point k = (0, 0.5, 0)", "least_direct_gap_eV": 3.48, "least_direct_gap_at": "zone-boundary point k = (0, 0.5, 0)"}, "ground_state": {"method": "r²SCAN+rVV10", "program": "dft", "energy_above_hull_meV_per_atom": 182, "band_gap_eV": 1.79, "magnetic_order": "antiferromagnetic"}, "run_times": {"this_property": ["HSE06 single point with band energies (72 atoms, 12 k-points, bands at 4 k-points, spin-polarised): 4.4 min on 32 vCPUs (Intel Xeon)."]}}